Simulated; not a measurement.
{"formula": "HfTi4Ru", "space_group": "C2/m", "property": "relaxed structure and formation energy", "method": {"name": "r²SCAN", "program": "dft", "known_error": "On alloys and other crystals with few anions or none in our tests, it missed measured formation enthalpies by 0.05 eV per atom and volumes by 1.5% on average. Its competing phases and elements may have used any of our builds. Put on one zero, their energies agreed within 0.13 meV per atom in nine of ten, but about one magnetic run in fifty ended in another state."}, "notes": ["A learned potential took the relaxation's first steps, and DFT finished it. No distortion of lower symmetry was looked for, except any that an order of spins or orbitals brings, so the crystal may be unstable against one.", "The values with spin–orbit coupling rest on a further run, with no atom moved. All the others leave it out.", "The hull is built from a list of measured and predicted phases of these elements, in the same method. Most of those were relaxed by a learned potential and then loosely by DFT, which in a few left the potential's cell as it was.", "In our tests the cohesive energies of 22 transition metals missed by 0.4 eV per atom on average, and a compound carries its elements' errors in proportion.", "The states at the Fermi level are averaged over about 0.1 eV.", "A label such as Ti1 counts that element's sites, in the structure's order.", "The formation energy is relative to hcp Hf, ω-Ti (lower in r²SCAN than its usual form) and hcp Ru.", "Our list of phases has no other structure of this formula, so none was compared."], "structure": {"cell": {"a": 9.741, "b": 4.518, "c": 5.548, "beta": 123.1}, "sites": [["Hf", "2a", 0, 0, 0], ["Ti", "4i", 0.2937, 0, 0.6478], ["Ti", "4i", 0.3475, 0, 0.1891], ["Ru", "2c", 0, 0, 0.5]], "relaxed_in": "r²SCAN", "before_relaxation": {"source": "a calculated one from the Alexandria database", "space_group": "C2/m", "cell": {"a": 9.765, "b": 4.535, "c": 5.551, "beta": 123.18}, "sites": [["Hf", "2a", 0, 0, 0], ["Ti", "4i", 0.2952, 0, 0.6476], ["Ti", "4i", 0.347, 0, 0.1877], ["Ru", "2c", 0, 0, 0.5]]}}, "values": {"formation_energy_eV_per_atom": -0.279, "energy_above_hull_meV_per_atom": 17, "cohesive_energy_eV_per_atom": 5.51, "band_gap_eV": 0.0, "states_at_fermi_level_per_eV_per_atom": 0.8, "unenhanced_sommerfeld_coefficient_mJ_per_K2_per_mol_of_atoms": 1.9, "density_g_per_cm3": 7.65, "volume_Å3_per_atom": 17.05, "magnetic_order": "none", "formation_energy_with_spin_orbit_eV_per_atom": -0.282, "band_gap_with_spin_orbit_eV": 0.0, "states_at_fermi_level_with_spin_orbit_per_eV_per_atom": 0.79, "dimensions_of_bonding": 3, "is_polar": false, "nearest_neighbours_Å": {"Ti–Ru": 2.51, "Hf–Ru": 2.77}, "neighbours": {"Hf": "2 Ru at 2.77 Å and 12 Ti (6 at 2.95, 2 at 3.14 and 4 at 3.18 Å)", "Ti1": "1 Ru at 2.51 Å, 7 Ti at 2.64 to 3.10 Å and 3 Hf (2 at 2.95 and 1 at 3.14 Å)", "Ti2": "2 Ru at 2.74 Å, 8 Ti at 2.75 to 3.10 Å and 3 Hf (1 at 2.95 and 2 at 3.18 Å)", "Ru": "6 Ti (2 at 2.51 and 4 at 2.74 Å) and 2 Hf at 2.77 Å"}, "lowest_mixture_of_other_formulas": [{"formula": "HfTi2", "space_group": "P6/mmm", "share_of_atoms": 0.5, "formation_energy_eV_per_atom": -0.017, "structure_is_from": "OQMD"}, {"formula": "Ti3Ru2", "space_group": "I4/mmm", "share_of_atoms": 0.333, "formation_energy_eV_per_atom": -0.688, "structure_is_from": "our own calculations"}, {"formula": "Ti4Ru", "space_group": "R-3m", "share_of_atoms": 0.167, "formation_energy_eV_per_atom": -0.348, "structure_is_by_analogy": true}], "energy_above_that_mixture_meV_per_atom": 17}, "notes_on_the_results": {"notes": ["No lower state came from starting with parallel or opposed spins."]}, "run_times": {"relaxation_and_ground_state": ["The learned potential PET-MAD, first guess at the structure, which DFT may not use (6 atoms): 12 s on 4 vCPUs (Intel Xeon).", "r²SCAN single point, 17 runs (6 atoms): from 9 s (480 k-points, light settings) to 55 s (480 k-points, spin-polarised, light settings) on 4 vCPUs (AMD EPYC), summing to 6.8 min.", "r²SCAN single point, 2 runs (12 atoms, 240 k-points, spin-polarised, light settings): 19 to 24 s each on 16 vCPUs (AMD EPYC).", "r²SCAN relaxation (6 atoms, 384 k-points, 7 steps): 14 s on 16 vCPUs (AMD EPYC).", "r²SCAN single point with band energies (6 atoms, 480 k-points, bands at 578 k-points): 14 s on 16 vCPUs (AMD EPYC).", "r²SCAN single point with density of states (6 atoms, 196 k-points, 1,568-point k-mesh for the density of states): 9 s on 16 vCPUs (AMD EPYC).", "r²SCAN+SOC single point with density of states (6 atoms, 196 k-points, 1,568-point k-mesh for the density of states): 21 s on 16 vCPUs (AMD EPYC).", "Together these used 55 vCPU-minutes."]}}